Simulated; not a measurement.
{"formula": "K2LiGdCl6", "space_group": "Fm-3m", "property": "band gap", "method": {"name": "HSE06, without phonons or spin–orbit coupling", "program": "dft", "known_error": "In our tests on 19 halides to which it gave over 6 eV, HSE06 was 2 eV narrower than the measured gap on average."}, "notes": ["HSE06 with spin–orbit coupling isn't set up here for magnets.", "The remaining notes are on the crystal's structure and ground state.", "r²SCAN+rVV10 can choose the wrong magnetic order, or give one to a crystal that really has none."], "caution": "The crystal's structure or ground state is in some doubt; see the notes after the results.", "structure": {"cell": {"a": 10.24}, "sites": [["K", "8c", 0.25, 0.25, 0.25], ["Li", "4a", 0, 0, 0], ["Gd", "4b", 0.5, 0.5, 0.5], ["Cl", "24e", 0.2432, 0, 0]], "relaxed_in": "r²SCAN+rVV10", "starting_structure": "a calculated one from the Alexandria database"}, "values": {"band_gap_eV": 6.16, "gap_type": "direct", "valence_top_at": "Γ", "conduction_bottom_at": "Γ", "least_direct_gap_eV": 6.16, "band_gap_with_spin_orbit_eV": null}, "ground_state": {"method": "r²SCAN+rVV10", "program": "dft", "energy_above_hull_meV_per_atom": 62, "band_gap_eV": 4.32, "magnetic_order": "ferromagnetic", "kind_of_order_is_decided_in_this_method": false}, "notes_on_the_results": {"notes": ["Both edges belong to the majority spin.", "The remaining notes are on the crystal's structure and ground state.", "The magnetic order is undecided, since the lowest states are too close to rank with confidence. The spins lie 7.2 Å or more apart and hardly couple, so they would be paramagnetic at all but the lowest temperatures."]}, "run_times": {"this_property": ["HSE06 single point with band energies (10 atoms, 3×3×3 k-mesh, bands at 3 k-points, spin-polarised): 28 s on 16 vCPUs (Intel Xeon)."]}}